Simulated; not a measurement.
{"material": "amorphous SiO₂/largely crystalline HfO₂ with an oxide layer of 50% P and 50% U", "family": "dipole layers between amorphous silica and largely crystalline hafnia", "design": {"dopant": "U", "codopant": "P", "share": 50}, "added_cations_1e14_per_cm2": {"P": 3.63, "U": 3.63}, "method": "Learned potentials made this structure. NEP89 quenched the two films, and PET-MAD relaxed them, and then, with every mass set to 25 u, melted the middle of the stack at 5000 K, held it at 3200 K for 4.5 ps, cooled it to 1400 K in 9 ps and then to 100 K, and relaxed it. r²SCAN at 500 eV (PAW, Γ point, dipole correction) then relaxed it for up to 12 steps, towards 0.12 eV/Å. Atoms tagged 0 stayed where the potentials put them, and those tagged 2 moved as one body. The undoped stacks' and crystalline oxides' values were calculated beforehand in the DFT code, with the same PAW files. A threshold shift is the vacuum step of a blank, which is the same stack with a layer of HfO₂, less this stack's. In trials with P alone, no chain of bonds joined the silica to the hafnia in 3 of 16 cells. The shift of such a cell is that of two separate faces with the oxide between them, and not of a bonded gate stack.", "check_against_measurements": "This method missed its check: for six elements, differences between mean shifts were 0.32 V off, where 0.25 was allowed and predicting no change gives 0.44. That supports a large change's direction, and not its size. The other quantities are unchecked. No measured shift was compared for P. No measured shift was compared for U.", "limits": "There is no silicon channel, gate metal or fixed charge, and the layer was put at the interface by hand. The potentials have no explicit long-range electrostatics. PET-MAD's energies favour large dipoles more than r²SCAN's do, so it probably exaggerates differences between layers. The slab's free faces can set its gap. The melt's height is fixed by an assumed volume for each oxide, which the added thickness mostly repeats.", "note": "This is one small glass. Its step scatters from glass to glass by 0.6 to 1.2 V, depending on the layer, so only the mean of many is a prediction. A state's shares are as the DFT code divides it among the atoms, and another division would give other shares.", "zero_of_the_shifts": "The blank only adds HfO₂ to HfO₂, which should shift nothing, yet its vacuum step lies 0.26 ± 0.05 V from that of the stack with no layer, for an unknown cause. So the zero of these shifts is unsure by about that much, and those from the blank were mostly more negative than the measured ones.", "threshold_shift_of_all_cells_V": {"mean": -0.467, "standard_error": 0.073, "cells": 119, "mean_from_the_stack_with_no_layer": -0.19}, "r2SCAN": {"vacuum_step_hafnia_less_silica_eV": -0.472, "slab_gap_eV": 1.49, "highest_filled_state_shares": {"O": 0.95, "Si": 0.0, "Hf": 0.05, "U": 0.0, "P": 0.0}, "lowest_empty_state_shares": {"O": 0.1, "Si": 0.0, "Hf": 0.0, "U": 0.89, "P": 0.0}, "threshold_shift_V": -1.146, "largest_force_left_eV_per_angstrom": 0.453, "dopants": {"P": {"effective_coordination_number": 3.96, "oxygen_bond_angstrom": 1.538, "share_of_its_oxygens_on_Si": 0.19, "share_of_its_oxygens_on_Hf": 0.56}, "U": {"effective_coordination_number": 4.34, "oxygen_bond_angstrom": 1.986, "share_of_its_oxygens_on_Si": 0.22, "share_of_its_oxygens_on_Hf": 0.28}}, "Si_O_Si_bridges": 43, "oxygens_on_one_Si": 10, "O_O_bonds": 0}, "structure_from_the_learned_potentials": {"cell_angstrom": [10.5, 10.5, 31.0], "elements": "O O O O O O Si Si O Si Si O Si Si O O O Si O O O O O Si O Si O O O O O O Si O O Si Si Si O Si O O O O Si O O O Si O O Si Si Si O Si O O O Si O Si O O O Si O O O Si O O O Hf O Hf O O Hf O O O O O Hf Hf O O O O O O Hf O Hf O O O O Hf O O O O O O Hf Hf Hf Hf O O Hf O O O Hf Hf O O O Hf O O O Hf Hf Hf O Hf O O O Hf Hf O O Hf O O O O O Hf O O O O O O O U O O O P O U O O O O O O O U O O O P P O U P", "tags": "010010110101110000001111100001100101110110010101000011100010001111111111211221122212122212112112111122211112121122222122212122222121121112112111111111111111111111111111111111", "positions_angstrom": [[6.141, 8.973, 7.65], [10.259, 3.613, 12.051], [9.391, 1.949, 9.41], [10.166, 5.298, 6.604], [0.9, 7.82, 10.25], [6.963, 2.756, 8.763], [8.333, 3.178, 9.527], [1.04, 9.001, 13.964], [1.742, 6.793, 5.832], [4.934, 8.695, 10.645], [8.683, 5.002, 7.211], [8.957, 0.217, 11.464], [8.82, 3.189, 12.552], [6.695, 0.213, 14.329], [5.403, 3.307, 6.805], [3.148, 7.397, 8.009], [1.824, 9.548, 8.334], [3.17, 6.574, 6.605], [3.683, 3.306, 8.783], [4.172, 9.455, 9.4], [0.214, 10.321, 13.478], [9.073, 1.85, 13.424], [9.048, 7.24, 11.394], [3.658, 3.269, 10.413], [4.456, 7.151, 10.503], [0.199, 6.823, 6.355], [8.494, 9.266, 6.926], [4.538, 7.1, 5.876], [6.724, 8.22, 5.355], [4.392, 9.293, 12.039], [4.707, 2.188, 10.992], [7.877, 6.436, 6.989], [0.592, 8.653, 8.92], [2.181, 3.414, 11.058], [10.077, 9.801, 9.404], [9.042, 0.403, 9.875], [0.214, 7.132, 11.541], [1.133, 8.818, 16.904], [7.638, 0.006, 9.165], [7.428, 7.285, 11.503], [1.534, 10.388, 16.908], [3.407, 5.007, 6.856], [8.854, 4.558, 8.784], [0.935, 5.706, 11.586], [5.357, 8.448, 6.294], [9.036, 4.057, 16.102], [4.016, 9.436, 6.636], [4.946, 3.906, 17.018], [8.147, 7.855, 6.144], [7.968, 3.675, 6.525], [6.979, 1.038, 6.817], [7.304, 10.127, 7.638], [4.216, 9.028, 13.63], [5.279, 5.81, 10.222], [8.049, 9.952, 13.811], [4.506, 4.257, 7.772], [0.11, 7.644, 7.757], [5.345, 5.358, 8.685], [0.525, 8.537, 15.41], [3.329, 9.028, 8.084], [9.567, 7.525, 5.377], [6.842, 2.643, 7.153], [7.926, 3.13, 11.115], [10.278, 2.474, 21.778], [6.592, 8.539, 10.826], [9.234, 0.291, 13.054], [4.474, 4.617, 10.941], [5.325, 9.865, 14.46], [6.804, 5.956, 10.776], [1.259, 4.221, 12.173], [0.648, 7.873, 12.89], [2.662, 9.256, 13.987], [10.325, 3.564, 25.643], [1.709, 6.515, 21.453], [10.479, 7.759, 21.37], [10.323, 10.254, 24.118], [5.074, 9.136, 23.83], [5.424, 5.188, 19.909], [5.115, 6.56, 21.514], [5.073, 6.414, 23.631], [5.074, 3.884, 23.821], [6.821, 3.564, 25.64], [8.457, 10.489, 20.11], [8.573, 9.139, 23.825], [5.111, 1.214, 21.504], [6.823, 5.002, 24.111], [10.326, 6.37, 25.583], [10.321, 1.12, 25.594], [0.261, 0.983, 19.554], [1.572, 9.134, 23.826], [1.948, 2.945, 20.523], [3.356, 5.352, 21.957], [1.572, 7.662, 25.215], [3.29, 0.347, 21.924], [3.505, 9.02, 20.355], [8.574, 3.889, 23.829], [2.349, 7.784, 17.123], [1.644, 9.728, 20.374], [8.456, 7.988, 19.85], [6.821, 9.17, 20.173], [5.081, 1.163, 23.634], [8.573, 6.416, 23.628], [3.32, 8.81, 25.645], [6.823, 5.236, 21.968], [3.468, 7.938, 21.969], [6.86, 7.786, 21.774], [10.303, 3.969, 20.391], [1.573, 2.415, 25.219], [8.652, 6.752, 21.494], [5.073, 7.663, 25.217], [9.132, 0.886, 17.192], [8.479, 2.816, 20.012], [10.326, 5.0, 24.111], [3.324, 6.367, 25.587], [1.578, 6.411, 23.629], [10.322, 8.811, 25.642], [3.323, 10.248, 24.117], [10.126, 9.265, 19.947], [6.823, 6.37, 25.586], [6.824, 8.812, 25.643], [8.574, 1.169, 23.634], [1.323, 1.031, 21.405], [1.575, 3.882, 23.825], [10.266, 3.447, 18.286], [3.325, 3.561, 25.642], [3.324, 5.0, 24.112], [8.572, 7.666, 25.213], [5.075, 2.416, 25.216], [3.326, 1.119, 25.586], [8.552, 1.346, 21.538], [1.569, 1.162, 23.636], [5.828, 3.244, 14.871], [4.639, 7.485, 14.035], [6.824, 10.254, 24.118], [0.606, 1.401, 17.685], [10.197, 10.442, 22.002], [5.055, 10.391, 20.035], [8.574, 2.416, 25.22], [6.764, 10.489, 21.961], [10.425, 5.246, 22.027], [6.828, 1.122, 25.594], [2.922, 5.249, 16.036], [6.679, 2.522, 21.588], [2.103, 6.085, 18.132], [2.589, 2.031, 18.314], [2.579, 7.285, 19.701], [7.296, 4.884, 18.022], [0.422, 5.504, 17.029], [0.856, 3.089, 16.234], [6.979, 7.232, 13.1], [4.379, 2.629, 20.08], [5.73, 3.198, 12.658], [7.06, 0.832, 15.788], [8.671, 5.245, 20.167], [5.198, 7.874, 19.892], [10.348, 4.111, 16.869], [5.321, 5.341, 13.169], [6.884, 4.011, 20.032], [6.391, 1.317, 13.174], [3.208, 1.783, 15.354], [1.798, 4.172, 13.678], [3.117, 4.403, 18.772], [7.048, 2.176, 17.797], [7.035, 10.102, 18.007], [3.975, 3.026, 13.274], [3.118, 3.546, 15.388], [7.711, 4.039, 13.336], [6.39, 6.13, 15.306], [0.076, 8.631, 18.125], [7.588, 0.805, 17.295], [5.86, 6.514, 13.953], [0.985, 5.485, 19.766], [6.745, 4.044, 16.39], [3.041, 3.018, 19.39]]}, "structure_after_r2SCAN": {"cell_angstrom": [10.5, 10.5, 31.0], "elements": "O O O O O O Si Si O Si Si O Si Si O O O Si O O O O O Si O Si O O O O O O Si O O Si Si Si O Si O O O O Si O O O Si O O Si Si Si O Si O O O Si O Si O O O Si O O O Si O O O Hf O Hf O O Hf O O O O O Hf Hf O O O O O O Hf O Hf O O O O Hf O O O O O O Hf Hf Hf Hf O O Hf O O O Hf Hf O O O Hf O O O Hf Hf Hf O Hf O O O Hf Hf O O Hf O O O O O Hf O O O O O O O U O O O P O U O O O O O O O U O O O P P O U P", "tags": "010010110101110000001111100001100101110110010101000011100010001111111111211221122212122212112112111122211112121122222122212122222121121112112111111111111111111111111111111111", "positions_angstrom": [[6.141, 8.973, 7.65], [10.206, 3.544, 11.929], [9.391, 1.949, 9.41], [10.166, 5.298, 6.604], [0.86, 7.896, 10.312], [6.963, 2.756, 8.763], [8.331, 3.172, 9.513], [0.886, 9.17, 14.047], [1.742, 6.793, 5.832], [4.835, 8.73, 10.693], [8.683, 5.002, 7.211], [8.876, 0.262, 11.459], [8.742, 3.253, 12.462], [6.558, 0.26, 14.362], [5.403, 3.307, 6.805], [3.148, 7.397, 8.009], [1.824, 9.548, 8.334], [3.17, 6.574, 6.605], [3.683, 3.306, 8.783], [4.172, 9.455, 9.4], [0.102, 10.46, 13.444], [8.924, 1.96, 13.414], [8.942, 7.481, 11.482], [3.615, 3.347, 10.428], [4.416, 7.168, 10.518], [0.199, 6.823, 6.355], [8.494, 9.266, 6.926], [4.538, 7.1, 5.876], [6.724, 8.22, 5.355], [4.167, 9.35, 12.021], [4.499, 2.248, 11.196], [7.877, 6.436, 6.989], [0.592, 8.653, 8.92], [2.124, 3.648, 10.975], [10.077, 9.801, 9.404], [9.039, 0.405, 9.875], [0.095, 7.3, 11.616], [0.766, 9.275, 17.051], [7.638, 0.006, 9.165], [7.33, 7.425, 11.569], [1.097, 10.86, 17.077], [3.407, 5.007, 6.856], [8.854, 4.558, 8.784], [0.629, 5.801, 11.589], [5.357, 8.448, 6.294], [8.564, 4.679, 16.371], [4.016, 9.436, 6.636], [4.409, 4.037, 16.668], [8.147, 7.855, 6.144], [7.968, 3.675, 6.525], [6.979, 1.038, 6.817], [7.304, 10.127, 7.638], [4.024, 9.125, 13.618], [5.286, 5.858, 10.216], [7.938, 10.062, 13.827], [4.506, 4.257, 7.772], [0.11, 7.644, 7.757], [5.345, 5.358, 8.685], [0.291, 8.9, 15.516], [3.329, 9.028, 8.084], [9.567, 7.525, 5.377], [6.842, 2.643, 7.153], [7.848, 3.109, 11.062], [9.791, 3.073, 21.89], [6.476, 8.666, 10.908], [9.11, 0.401, 13.049], [4.527, 4.641, 10.95], [5.193, 9.902, 14.414], [6.789, 6.089, 10.788], [1.108, 4.336, 12.066], [0.558, 7.972, 13.002], [2.508, 9.407, 14.066], [9.807, 4.187, 25.838], [1.199, 7.107, 21.656], [9.994, 8.376, 21.53], [9.805, 10.877, 24.313], [4.556, 9.759, 24.026], [4.861, 5.848, 20.168], [4.575, 7.231, 21.734], [4.555, 7.037, 23.826], [4.556, 4.507, 24.016], [6.303, 4.188, 25.836], [7.97, 11.097, 20.283], [8.055, 9.762, 24.02], [4.604, 1.795, 21.698], [6.305, 5.626, 24.307], [9.808, 6.993, 25.778], [9.803, 1.744, 25.79], [-0.194, 1.509, 19.681], [1.054, 9.757, 24.021], [1.523, 3.474, 20.635], [2.844, 5.97, 22.158], [1.054, 8.285, 25.41], [2.79, 0.956, 22.101], [3.006, 9.631, 20.515], [8.056, 4.512, 24.024], [2.017, 8.284, 17.313], [1.144, 10.3, 20.575], [7.988, 8.584, 20.024], [6.337, 9.762, 20.322], [4.563, 1.786, 23.829], [8.055, 7.039, 23.824], [2.802, 9.433, 25.84], [6.298, 5.83, 22.17], [2.963, 8.576, 22.151], [6.375, 8.381, 21.941], [9.748, 4.587, 20.559], [1.055, 3.038, 25.415], [8.18, 7.378, 21.678], [4.555, 8.286, 25.413], [8.77, 1.165, 17.349], [7.9, 3.429, 20.219], [9.807, 5.624, 24.307], [2.806, 6.99, 25.782], [1.06, 7.034, 23.824], [9.804, 9.434, 25.837], [2.805, 10.871, 24.312], [9.651, 9.846, 20.061], [6.304, 6.994, 25.781], [6.306, 9.435, 25.839], [8.056, 1.792, 23.829], [0.825, 1.615, 21.582], [1.057, 4.505, 24.02], [9.784, 3.965, 18.498], [2.806, 4.184, 25.837], [2.806, 5.623, 24.307], [8.054, 8.289, 25.409], [4.557, 3.04, 25.411], [2.808, 1.742, 25.781], [8.044, 1.935, 21.723], [1.051, 1.785, 23.832], [6.272, 3.337, 14.971], [4.407, 7.562, 13.955], [6.306, 10.877, 24.314], [0.164, 1.883, 17.821], [9.687, 11.061, 22.176], [4.57, 11.003, 20.201], [8.056, 3.039, 25.416], [6.256, 11.095, 22.138], [9.881, 5.867, 22.199], [6.31, 1.745, 25.789], [2.39, 5.615, 16.052], [6.156, 3.13, 21.859], [1.664, 6.636, 18.36], [2.144, 2.62, 18.393], [2.104, 7.848, 19.916], [6.481, 5.202, 18.229], [0.009, 6.022, 17.25], [0.304, 3.598, 16.399], [6.823, 7.368, 13.151], [3.961, 3.211, 20.185], [5.662, 3.316, 12.794], [6.827, 0.777, 15.859], [8.118, 5.869, 20.323], [4.691, 8.488, 20.084], [9.885, 4.655, 17.107], [5.248, 5.435, 13.236], [6.301, 4.652, 20.368], [6.259, 1.411, 13.253], [2.421, 2.122, 15.361], [1.632, 4.344, 13.568], [2.72, 4.96, 18.874], [6.658, 2.419, 17.698], [6.644, 10.417, 18.192], [4.048, 3.227, 13.677], [2.502, 3.88, 15.511], [7.674, 4.23, 13.148], [6.13, 6.382, 15.381], [-0.295, 9.064, 18.278], [7.228, 1.029, 17.355], [5.684, 6.671, 13.984], [0.526, 6.026, 19.962], [6.355, 4.334, 16.537], [2.601, 3.576, 19.504]]}, "run_times": ["melt and quench of 2 cells with the learned potential PET-MAD, 64 runs (174 atoms): 2,369 to 5,615 s each on 4 vCPUs (AMD EPYC, Intel Xeon).", "r²SCAN relaxation, 128 runs (174 atoms): 483 to 8,116 s each on 16 vCPUs (AMD EPYC, Intel Xeon).", "HSE06 single point, 4 runs (174 atoms): 619 to 844 s each on 16 vCPUs (AMD EPYC)."]}